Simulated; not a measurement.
{"series": "Ions by the loss of Cl from HfCl2(OMe)ₙ, in the gas", "what_changes": "the number of OMe ligands, n", "about": "These values are gathered from the members' own records, and the series may have further members that aren't given here. A pair of members is compared in the methods that have both. The methods disagree on it if two put it in opposite orders, each by more than any stated margin, and it's otherwise too close to tell if one is within that margin. Signs are counted likewise. A percentage is null where the mean size is within the margin. Agreement between methods doesn't show that they're right.", "quantities": [{"quantity": "the threshold at 0 K of dissociative attachment, with the electron on what is lost, in eV", "methods_and_checks": ["A threshold is the least energy that an electron has to bring for the parts at rest, with no barrier or resonance calculated, and a negative one means that the step gives out energy. Single points in PySCF, in a triple-zeta basis with diffuse functions (quadruple zeta for CCSD(T)), on ωB97X-D3(BJ) structures, with a shared spin–orbit shift and, unless the value is vertical, zero-point energy. A member may never have been made. Each ion has the lowest form that any start reached. Other isomers weren't searched for, and may lie lower. Thresholds of attachment aren't checked against measurements."], "members": [{"member": "e⁻ + HfCl2 → HfCl + Cl⁻", "note": "In the reference determinant of CCSD(T), HfCl2 is a mixture of spins (⟨S²⟩ is 0.51, against 0.00 for a pure singlet), which makes CCSD(T) and B2GP-PLYP-D3(BJ) less sure. In the reference determinant of B2GP-PLYP-D3(BJ), HfCl is a mixture of spins (⟨S²⟩ is 0.90, against 0.75 for a pure doublet), which makes B2GP-PLYP-D3(BJ) less sure.", "ωB97M-V": 1.67, "PBE0-D3(BJ)": 1.73, "r²SCAN-D4": 1.83, "B2GP-PLYP-D3(BJ)": 1.73, "CCSD(T)": 1.63}, {"member": "e⁻ + HfCl2(OMe) → HfCl(OMe) + Cl⁻", "ωB97M-V": 1.44, "PBE0-D3(BJ)": 1.76, "r²SCAN-D4": 1.87, "B2GP-PLYP-D3(BJ)": 1.59, "CCSD(T)": 1.46}, {"member": "e⁻ + HfCl2(OMe)2 → HfCl(OMe)2 + Cl⁻", "ωB97M-V": 1.77, "PBE0-D3(BJ)": 1.75, "r²SCAN-D4": 1.75, "B2GP-PLYP-D3(BJ)": 1.85, "CCSD(T)": 1.8}], "agreement": {"margin": 0.05, "all methods": {"on_each_member's_sign": {"agree": 3, "disagree": 0}, "on_each_pair's_order": {"agree": 0, "disagree": 2, "too_close_to_tell": 1}}, "PBE0-D3(BJ) against ωB97M-V": {"on_each_member's_sign": {"agree": 3, "disagree": 0}, "on_each_pair's_order": {"agree": 0, "disagree": 0, "too_close_to_tell": 3}, "mean_difference": 0.12, "mean_absolute_difference_as_percent_of_the_mean_size": 8.2, "mean_absolute_difference_in_changes_between_members_as_percent_of_their_mean_size": 103.0}, "r²SCAN-D4 against ωB97M-V": {"on_each_member's_sign": {"agree": 3, "disagree": 0}, "on_each_pair's_order": {"agree": 0, "disagree": 2, "too_close_to_tell": 1}, "mean_difference": 0.19, "mean_absolute_difference_as_percent_of_the_mean_size": 12.5, "mean_absolute_difference_in_changes_between_members_as_percent_of_their_mean_size": 136.4}, "B2GP-PLYP-D3(BJ) against ωB97M-V": {"on_each_member's_sign": {"agree": 3, "disagree": 0}, "on_each_pair's_order": {"agree": 3, "disagree": 0}, "mean_difference": 0.0967, "mean_absolute_difference_as_percent_of_the_mean_size": 5.9, "mean_absolute_difference_in_changes_between_members_as_percent_of_their_mean_size": 27.3}, "CCSD(T) against ωB97M-V": {"on_each_member's_sign": {"agree": 3, "disagree": 0}, "on_each_pair's_order": {"agree": 3, "disagree": 0}, "mean_difference": 0.00333, "mean_absolute_difference_as_percent_of_the_mean_size": 1.8, "mean_absolute_difference_in_changes_between_members_as_percent_of_their_mean_size": 21.2}}}, {"quantity": "the threshold at 0 K of dissociative ionisation, in eV", "methods_and_checks": ["A threshold is the least energy that an electron has to bring for the parts at rest, with no barrier or resonance calculated, and a negative one means that the step gives out energy. Single points in PySCF, in a triple-zeta basis with diffuse functions (quadruple zeta for CCSD(T)), on ωB97X-D3(BJ) structures, with a shared spin–orbit shift and, unless the value is vertical, zero-point energy. A member may never have been made. Each ion has the lowest form that any start reached. Other isomers weren't searched for, and may lie lower. The check that follows covers only the members that are marked as within it. On 16 measured thresholds of dissociative ionisation (of halomethanes, three hydrides and three carbonyls), ωB97M-V is off by a mean of 0.25 eV (2.1%), which passes the limit of 3% that was set beforehand, as do its trends."], "members": [{"member": "e⁻ + HfCl2 → HfCl⁺ + Cl + 2 e⁻", "note": "In the reference determinant of CCSD(T), HfCl2 is a mixture of spins (⟨S²⟩ is 0.51, against 0.00 for a pure singlet), which makes CCSD(T) and B2GP-PLYP-D3(BJ) less sure. In ωB97M-V, HfCl⁺ is a mixture of spins (⟨S²⟩ is 0.39, against 0.00 for a pure singlet), and no energy is corrected for that.", "ωB97M-V": 12.24, "PBE0-D3(BJ)": 12.17, "r²SCAN-D4": 12.23, "B2GP-PLYP-D3(BJ)": 12.21, "CCSD(T)": 12.23}, {"member": "e⁻ + HfCl2(OMe) → HfCl(OMe)⁺ + Cl + 2 e⁻", "ωB97M-V": 12.0, "PBE0-D3(BJ)": 11.91, "r²SCAN-D4": 12.03, "B2GP-PLYP-D3(BJ)": 11.92, "CCSD(T)": 11.99}, {"member": "e⁻ + HfCl2(OMe)2 → HfCl(OMe)2⁺ + Cl + 2 e⁻", "ωB97M-V": 11.86, "PBE0-D3(BJ)": 11.79, "r²SCAN-D4": 11.85, "B2GP-PLYP-D3(BJ)": 11.82, "CCSD(T)": 11.85}], "agreement": {"margin": 0.05, "all methods": {"on_each_member's_sign": {"agree": 3, "disagree": 0}, "on_each_pair's_order": {"agree": 3, "disagree": 0}}, "PBE0-D3(BJ) against ωB97M-V": {"on_each_member's_sign": {"agree": 3, "disagree": 0}, "on_each_pair's_order": {"agree": 3, "disagree": 0}, "mean_difference": -0.0767, "mean_absolute_difference_as_percent_of_the_mean_size": 0.6, "mean_absolute_difference_in_changes_between_members_as_percent_of_their_mean_size": 5.3}, "r²SCAN-D4 against ωB97M-V": {"on_each_member's_sign": {"agree": 3, "disagree": 0}, "on_each_pair's_order": {"agree": 3, "disagree": 0}, "mean_difference": 0.00333, "mean_absolute_difference_as_percent_of_the_mean_size": 0.1, "mean_absolute_difference_in_changes_between_members_as_percent_of_their_mean_size": 10.5}, "B2GP-PLYP-D3(BJ) against ωB97M-V": {"on_each_member's_sign": {"agree": 3, "disagree": 0}, "on_each_pair's_order": {"agree": 3, "disagree": 0}, "mean_difference": -0.05, "mean_absolute_difference_as_percent_of_the_mean_size": 0.4, "mean_absolute_difference_in_changes_between_members_as_percent_of_their_mean_size": 13.2}, "CCSD(T) against ωB97M-V": {"on_each_member's_sign": {"agree": 3, "disagree": 0}, "on_each_pair's_order": {"agree": 3, "disagree": 0}, "mean_difference": -0.01, "mean_absolute_difference_as_percent_of_the_mean_size": 0.1, "mean_absolute_difference_in_changes_between_members_as_percent_of_their_mean_size": 0.0}}}, {"quantity": "the threshold at 0 K of dissociative attachment, with the electron on what remains, in eV", "methods_and_checks": ["A threshold is the least energy that an electron has to bring for the parts at rest, with no barrier or resonance calculated, and a negative one means that the step gives out energy. Single points in PySCF, in a triple-zeta basis with diffuse functions (quadruple zeta for CCSD(T)), on ωB97X-D3(BJ) structures, with a shared spin–orbit shift and, unless the value is vertical, zero-point energy. A member may never have been made. Each ion has the lowest form that any start reached. Other isomers weren't searched for, and may lie lower. Thresholds of attachment aren't checked against measurements."], "members": [{"member": "e⁻ + HfCl2 → HfCl⁻ + Cl", "note": "In the reference determinant of CCSD(T), HfCl2 is a mixture of spins (⟨S²⟩ is 0.51, against 0.00 for a pure singlet), which makes CCSD(T) and B2GP-PLYP-D3(BJ) less sure.", "ωB97M-V": 4.93, "PBE0-D3(BJ)": 4.74, "r²SCAN-D4": 4.8, "B2GP-PLYP-D3(BJ)": 4.88, "CCSD(T)": 4.78}, {"member": "e⁻ + HfCl2(OMe) → HfCl(OMe)⁻ + Cl", "ωB97M-V": 4.36, "PBE0-D3(BJ)": 4.46, "r²SCAN-D4": 4.66, "B2GP-PLYP-D3(BJ)": 4.42, "CCSD(T)": 4.3}, {"member": "e⁻ + HfCl2(OMe)2 → HfCl(OMe)2⁻ + Cl", "ωB97M-V": 4.74, "PBE0-D3(BJ)": 4.74, "r²SCAN-D4": 4.86, "B2GP-PLYP-D3(BJ)": 4.72, "CCSD(T)": 4.57}], "agreement": {"margin": 0.05, "all methods": {"on_each_member's_sign": {"agree": 3, "disagree": 0}, "on_each_pair's_order": {"agree": 2, "disagree": 1}}, "PBE0-D3(BJ) against ωB97M-V": {"on_each_member's_sign": {"agree": 3, "disagree": 0}, "on_each_pair's_order": {"agree": 2, "disagree": 0, "too_close_to_tell": 1}, "mean_difference": -0.03, "mean_absolute_difference_as_percent_of_the_mean_size": 2.1, "mean_absolute_difference_in_changes_between_members_as_percent_of_their_mean_size": 50.9}, "r²SCAN-D4 against ωB97M-V": {"on_each_member's_sign": {"agree": 3, "disagree": 0}, "on_each_pair's_order": {"agree": 2, "disagree": 1}, "mean_difference": 0.0967, "mean_absolute_difference_as_percent_of_the_mean_size": 3.9, "mean_absolute_difference_in_changes_between_members_as_percent_of_their_mean_size": 75.4}, "B2GP-PLYP-D3(BJ) against ωB97M-V": {"on_each_member's_sign": {"agree": 3, "disagree": 0}, "on_each_pair's_order": {"agree": 3, "disagree": 0}, "mean_difference": -0.00333, "mean_absolute_difference_as_percent_of_the_mean_size": 0.9, "mean_absolute_difference_in_changes_between_members_as_percent_of_their_mean_size": 19.3}, "CCSD(T) against ωB97M-V": {"on_each_member's_sign": {"agree": 3, "disagree": 0}, "on_each_pair's_order": {"agree": 3, "disagree": 0}, "mean_difference": -0.127, "mean_absolute_difference_as_percent_of_the_mean_size": 2.7, "mean_absolute_difference_in_changes_between_members_as_percent_of_their_mean_size": 19.3}}}]}